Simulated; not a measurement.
{"conductor": "Rh (fcc)", "grain_boundary": "asymmetric 19.1° tilt boundary about [111], (-1 5 -4)/(-1 2 -1)", "series": ["Asymmetric tilt boundaries about [111] in Rh (fcc)", "The asymmetric 19.1° tilt boundary about [111], (-1 5 -4)/(-1 2 -1) in cubic conductors"], "method_of_the_energies": "Plane-wave PAW DFT in our DFT code, at 0 K, without vibrations or spin–orbit coupling. The periodic cell has 493 atoms, and two boundaries about 24 Å apart, which an inversion makes alike. r²SCAN relaxed its atoms (to 0.015 eV/Å, on a coarser mesh, and without the program's test for saddles) and its third vector. The energies are single points on a mesh of 14 k-points in the whole zone, in a single layer along the normal, with a Gaussian smearing of 0.15 eV extrapolated to none, and with the search for lower electronic states on. Those in PBEsol and RPBE are on r²SCAN's structures, scaled evenly to each method's own bulk volume. The plane waves fade out smoothly around 450 eV in r²SCAN, 450 eV in PBEsol and 450 eV in RPBE. The boundary's energy is the excess over the perfect crystal, strained as each grain is, on the same k-points in the plane, so that much of their error cancels.", "method_of_the_resistance": "Landauer transmission at zero bias between two semi-infinite perfect crystals, from plane-wave PAW DFT in our DFT code, in r²SCAN, PBEsol and LAK (the meta-GGA of Lebeda, Aschebrock and Kümmel), all on one structure. The junction's potential comes from a slab of 553 atoms, with about 15 Å or more of each crystal, k-points that span 38 Å or more, a Gaussian smearing of 0.1 eV and no search for lower electronic states. Each crystal's potential comes from a bulk run of its own. The plane waves fade out smoothly around 450 eV in r²SCAN, 360 eV in PBEsol and 570 eV in LAK. The conductance per area, G, is averaged over the electrons' energies at 300 K, with the atoms at rest, and is summed over 44 inequivalent k-points in r²SCAN, on a fixed mesh of 14×6. With G₁ and G₂ the perfect crystals' ballistic conductances, the specific resistance is 1/G − (1/G₁ + 1/G₂)/2, a formula that takes the arriving electrons' directions to be randomised. 1 fΩ m² is 10⁻¹⁵ Ω m². The junction is one boundary of the periodic cell, cut midway to the next on each side, and not relaxed again. The program's second, refined self-consistent run was left out.", "structure_found_by": "Learned potentials only proposed the structures. 2 independent searches, and one more from their best, made 1,134 trials on the learned NEP89 and PET-MAD-XS, many with annealing, that varied the grains' slide and the boundary's number of atoms. The learned PET-MAD ranked the best. r²SCAN relaxed 5 candidates, and this is the lowest that ended soundly, as the relaxation's mesh ranked them. No larger repeat was tried, and the search kept the boundary to a layer about 10 Å thick.", "tests": "These tests began from our usual meshes, which have a single layer of k-points along the normal. We tested one randomly drawn high-angle boundary in each of nine conductors, in r²SCAN. Grains about 1.7 times as thick changed the energy by at most 3%. Outside MoSi2, they changed the resistance by 4% in Cu and by under 2% in the rest. In six, 18 Å of each crystal in place of 11, and a finer sum over k-points, each changed the resistance by under 1%. MoSi2's changed by 7% with a longer slab and by 2% with a finer sum. Searches twice as long, from other seeds, changed the energy by at most 1.9% for eight boundaries in elemental metals and eight in compounds, but two of their resistances by 5 and 9%. For one boundary each in CoAl, RhAl, IrAl, NiSi and NiSi2, 22 Å of each crystal in place of 15 changed the resistance by at most 0.4%, though a crystal's potential had strayed by up to 0.5 eV. On 15 ordered grain boundaries in 11 conductors, 25 Å of each crystal in the slab changed the resistance by at most 0.5%. As a second code, SIESTA with TBtrans repeated 21 of our smaller general boundaries and faults in PBEsol, on the same structures and by the same formula. Of those, 9 had guests, and all were drawn at random. Our DFT code's whole resistance differed from SIESTA's by a median 0.9%, and by at most 19%.", "lab_check": "This method missed its lab check. As a share of what measured polycrystals show for each boundary crossed, which is itself uncertain by up to twofold, the median resistance of three to five clean general boundaries was about 110% in Al, 30% in Cu and 30% in Ni. Against less certain measurements it was about 110% in Ag, 50% in Au and 90% in Mo. In Zn the search gave too few boundaries to compare. Earlier studies by this method missed too, as real boundaries in bulk metals resisted more than the calculated ones. These energies haven't been compared with measurements.", "geometry": {"chosen": "As one of a series of tilts about [111], with unlike planes on the two sides.", "lower grain": {"plane": "(-1 5 -4)", "along_x": "[-1 -1 -1]"}, "upper grain": {"plane": "(-1 2 -1)", "along_x": "[-1 -1 -1]"}, "disorientation_deg": 19.1, "that_smallest_equivalent_rotation's_axis_from_the_boundary's_normal_deg": 90, "within_Brandon's_limit_of": "Σ21, at 2.7° from it", "largest_strain_of_either_grain_in_the_plane_percent": 0.4, "r²SCAN_lattice_constants_A": [3.801, 3.801, 3.801]}, "energy_J_m2": {"r²SCAN": 1.62, "PBEsol": 1.78, "RPBE": 1.46}, "resistance": {"r²SCAN": {"specific_resistance_fOhm_m2": 0.38, "conductance_per_fOhm_m2": 1.229, "perfect_crystal's_ballistic_conductance_per_fOhm_m2": 2.31, "percent_of_channels_reflected": 46.8, "percent_that_must_reflect_for_want_of_a_channel_at_the_same_wavevector_of_this_cell": 2.5, "change_in_the_resistance_on_every_other_k_point_percent": 0.3}, "PBEsol": {"specific_resistance_fOhm_m2": 0.388, "conductance_per_fOhm_m2": 1.215, "perfect_crystal's_ballistic_conductance_per_fOhm_m2": {"lower grain": 2.29, "upper grain": 2.3}, "percent_of_channels_reflected": {"lower grain": 47.0, "upper grain": 47.2}, "percent_that_must_reflect_for_want_of_a_channel_at_the_same_wavevector_of_this_cell": {"lower grain": 3.0, "upper grain": 3.0}, "change_in_the_resistance_on_every_other_k_point_percent": 0.7}, "LAK": {"specific_resistance_fOhm_m2": 0.367, "conductance_per_fOhm_m2": 1.255, "perfect_crystal's_ballistic_conductance_per_fOhm_m2": {"lower grain": 2.32, "upper grain": 2.33}, "percent_of_channels_reflected": {"lower grain": 46.0, "upper grain": 46.2}, "percent_that_must_reflect_for_want_of_a_channel_at_the_same_wavevector_of_this_cell": {"lower grain": 2.0, "upper grain": 3.0}, "change_in_the_resistance_on_every_other_k_point_percent": -1.1}}, "its_range_across_methods_as_percent_of_their_mean": 5.4, "resistivity_that_one_such_boundary_across_a_line_every_10_nm_would_add_uOhm_cm": {"r²SCAN": 3.8, "PBEsol": 3.88, "LAK": 3.67}, "resistance_over_that_of_a_wall_that_scatters_every_electron_at_random": {"r²SCAN": 0.88, "PBEsol": 0.89, "LAK": 0.86}, "copper_by_the_same_methods": {"of": "the same boundary", "specific_resistance_fOhm_m2": {"r²SCAN": 0.15, "PBEsol": 0.149, "LAK": 0.153}, "this_one's_over_that": {"r²SCAN": 2.5, "PBEsol": 2.6, "LAK": 2.4}}, "another_form_of_this_boundary": {"about": "In r²SCAN, the highest form on which one of the searches ended, as the relaxation's mesh ranked them.", "energy_J_m2": 1.62, "specific_resistance_fOhm_m2": 0.4}, "the_boundary": {"about": "In r²SCAN, against the perfect crystal with as many atoms. An atom is disturbed if its dozen or so nearest neighbours lie, as a root mean square, over 0.27 Å from their places on either side.", "repeat's_area_A2": 141.0, "excess_volume_A3_per_A2": 0.33, "disturbed_atoms_per_nm2": 35.5, "thickness_of_their_layer_A": 6.9, "change_in_pairs_within_3.24_A_per_nm2": {"Rh–Rh": -17.7}, "shortest_distances_A": {"Rh–Rh": {"here": 2.39, "in_the_bulk": 2.69}}, "roomiest_hole's_distance_to_its_atoms_A": {"here": 2.15, "in_the_bulk": 1.9}}, "structure": {"repeat_in_the_plane_A": [[6.5829, 0.0, 0.0], [0.0, 21.4152, 0.0]], "lower_crystal": {"fills_the_heights_below_A": -0.146, "vectors_A": [[-6.5829, 0.0, 0.0], [0.0, -7.1384, 0.0], [-2.1941, 1.5296, 0.2928]], "atoms_A": [["Rh", 3.291, 3.569, 0.0]]}, "atoms_between_A": [["Rh", 3.286, 17.841, -0.002], ["Rh", 3.291, 10.708, 0.0], ["Rh", 3.297, 3.575, 0.002], ["Rh", 1.096, 19.374, 0.29], ["Rh", 1.098, 12.236, 0.292], ["Rh", 1.103, 5.105, 0.301], ["Rh", 5.486, 13.763, 0.577], ["Rh", 5.486, 20.904, 0.584], ["Rh", 5.489, 6.632, 0.596], ["Rh", 3.288, 15.289, 0.874], ["Rh", 3.293, 1.021, 0.878], ["Rh", 3.293, 8.159, 0.887], ["Rh", 1.093, 16.818, 1.165], ["Rh", 1.102, 2.554, 1.172], ["Rh", 1.097, 9.685, 1.179], ["Rh", 5.482, 18.35, 1.456], ["Rh", 5.488, 11.216, 1.461], ["Rh", 5.491, 4.083, 1.469], ["Rh", 3.291, 19.883, 1.755], ["Rh", 3.296, 12.745, 1.756], ["Rh", 3.298, 5.611, 1.769], ["Rh", 1.1, 0.002, 2.045], ["Rh", 1.1, 14.269, 2.05], ["Rh", 1.101, 7.14, 2.068], ["Rh", 5.484, 15.795, 2.336], ["Rh", 5.489, 1.531, 2.339], ["Rh", 5.487, 8.665, 2.353], ["Rh", 3.292, 10.197, 2.631], ["Rh", 3.289, 17.325, 2.632], ["Rh", 3.297, 3.061, 2.637], ["Rh", 1.097, 18.859, 2.913], ["Rh", 1.102, 11.725, 2.927], ["Rh", 1.106, 4.594, 2.939], ["Rh", 5.49, 20.394, 3.21], ["Rh", 5.492, 13.254, 3.222], ["Rh", 5.493, 6.119, 3.243], ["Rh", 3.298, 0.511, 3.511], ["Rh", 3.294, 14.778, 3.522], ["Rh", 3.295, 7.645, 3.534], ["Rh", 1.104, 2.043, 3.799], ["Rh", 1.097, 16.301, 3.802], ["Rh", 1.097, 9.172, 3.826], ["Rh", 5.484, 17.835, 4.075], ["Rh", 5.489, 10.708, 4.088], ["Rh", 5.493, 3.572, 4.097], ["Rh", 3.295, 19.368, 4.376], ["Rh", 3.299, 12.239, 4.396], ["Rh", 3.301, 5.099, 4.411], ["Rh", 1.104, 20.905, 4.667], ["Rh", 1.105, 13.761, 4.7], ["Rh", 1.103, 6.625, 4.718], ["Rh", 5.494, 1.018, 4.972], ["Rh", 5.489, 15.28, 4.982], ["Rh", 5.485, 8.15, 4.999], ["Rh", 3.296, 9.695, 5.254], ["Rh", 3.292, 16.809, 5.272], ["Rh", 3.299, 2.55, 5.275], ["Rh", 1.099, 18.344, 5.531], ["Rh", 1.104, 11.223, 5.559], ["Rh", 1.107, 4.084, 5.57], ["Rh", 5.489, 19.875, 5.825], ["Rh", 5.5, 12.751, 5.866], ["Rh", 5.491, 5.607, 5.891], ["Rh", 3.296, -0.012, 6.131], ["Rh", 3.301, 14.272, 6.181], ["Rh", 3.288, 7.134, 6.182], ["Rh", 1.105, 1.529, 6.427], ["Rh", 1.1, 15.786, 6.449], ["Rh", 1.093, 8.666, 6.461], ["Rh", 5.493, 17.322, 6.691], ["Rh", 5.493, 10.211, 6.703], ["Rh", 5.499, 3.066, 6.724], ["Rh", 3.304, 18.852, 6.996], ["Rh", 3.307, 11.743, 7.03], ["Rh", 3.304, 4.59, 7.057], ["Rh", 1.11, 20.38, 7.278], ["Rh", 1.109, 13.265, 7.355], ["Rh", 1.105, 6.116, 7.381], ["Rh", 5.493, 0.494, 7.576], ["Rh", 5.485, 14.786, 7.642], ["Rh", 5.48, 7.633, 7.643], ["Rh", 3.285, 9.203, 7.856], ["Rh", 3.303, 2.028, 7.886], ["Rh", 3.294, 16.317, 7.92], ["Rh", 1.112, 17.829, 8.136], ["Rh", 1.1, 10.731, 8.189], ["Rh", 1.118, 3.572, 8.191], ["Rh", 5.51, 19.354, 8.443], ["Rh", 5.497, 12.264, 8.522], ["Rh", 5.506, 5.089, 8.544], ["Rh", 3.312, 20.873, 8.763], ["Rh", 3.288, 6.604, 8.856], ["Rh", 3.294, 13.778, 8.855], ["Rh", 1.107, 0.986, 9.016], ["Rh", 1.098, 15.281, 9.114], ["Rh", 1.091, 8.148, 9.133], ["Rh", 5.504, 9.72, 9.29], ["Rh", 5.491, 16.845, 9.313], ["Rh", 5.491, 2.544, 9.317], ["Rh", 3.314, 18.369, 9.648], ["Rh", 3.294, 11.269, 9.668], ["Rh", 3.306, 4.061, 9.709], ["Rh", 1.136, 19.845, 9.909], ["Rh", 1.104, 12.78, 10.039], ["Rh", 1.118, 5.616, 10.097], ["Rh", 5.487, 21.336, 10.178], ["Rh", 5.462, 7.101, 10.298], ["Rh", 5.474, 14.266, 10.318], ["Rh", 3.323, 8.727, 10.359], ["Rh", 3.295, 1.443, 10.49], ["Rh", 3.291, 15.814, 10.605], ["Rh", 1.136, 17.357, 10.749], ["Rh", 1.092, 10.248, 10.771], ["Rh", 1.114, 3.021, 10.781], ["Rh", 5.529, 18.888, 11.119], ["Rh", 5.472, 11.804, 11.21], ["Rh", 5.519, 4.541, 11.279], ["Rh", 1.095, 0.385, 11.56], ["Rh", 3.396, 20.465, 11.577], ["Rh", 3.277, 13.323, 11.622], ["Rh", 3.343, 5.906, 11.635], ["Rh", 5.529, 1.898, 11.779], ["Rh", 5.419, 9.277, 11.794], ["Rh", 5.534, 16.339, 11.817], ["Rh", 1.082, 14.804, 11.828], ["Rh", 3.313, 17.902, 12.238], ["Rh", 0.56, 7.212, 12.274], ["Rh", 3.333, 3.325, 12.281], ["Rh", 3.235, 10.753, 12.288], ["Rh", 1.14, 19.559, 12.665], ["Rh", 2.963, 8.141, 12.683], ["Rh", 1.054, 12.292, 12.825], ["Rh", 1.177, 4.759, 12.854], ["Rh", 5.438, 13.73, 13.194], ["Rh", 1.166, 2.112, 13.213], ["Rh", 0.999, 9.624, 13.246], ["Rh", 0.964, 17.073, 13.278], ["Rh", 5.477, 0.102, 13.605], ["Rh", 5.405, 5.716, 13.732], ["Rh", 5.404, 18.82, 13.766], ["Rh", 2.815, 15.044, 13.772], ["Rh", 5.428, 11.07, 13.802], ["Rh", 5.451, 3.11, 13.938], ["Rh", 5.409, 8.276, 14.04], ["Rh", 5.155, 16.127, 14.183], ["Rh", 3.217, 20.297, 14.357], ["Rh", 3.238, 12.461, 14.437], ["Rh", 3.319, 1.597, 14.524], ["Rh", 3.22, 4.355, 14.64], ["Rh", 3.254, 9.703, 14.716], ["Rh", 3.171, 17.592, 14.743], ["Rh", 3.259, 6.924, 14.781], ["Rh", 1.001, 13.68, 15.214], ["Rh", 1.062, 0.276, 15.234], ["Rh", 1.026, 18.991, 15.284], ["Rh", 1.02, 5.658, 15.372], ["Rh", 1.039, 11.052, 15.387], ["Rh", 1.056, 8.293, 15.481], ["Rh", 1.04, 2.998, 15.506], ["Rh", 1.04, 16.238, 15.565], ["Rh", 5.411, 20.338, 16.039], ["Rh", 5.401, 12.367, 16.103], ["Rh", 5.449, 1.59, 16.105], ["Rh", 5.438, 9.682, 16.213], ["Rh", 5.424, 4.326, 16.216], ["Rh", 5.434, 17.673, 16.22], ["Rh", 5.446, 6.953, 16.257], ["Rh", 5.461, 14.926, 16.291], ["Rh", 3.225, 0.26, 16.826], ["Rh", 3.214, 13.675, 16.865], ["Rh", 3.217, 19.026, 16.896], ["Rh", 3.25, 2.942, 16.93], ["Rh", 3.227, 11.033, 16.948], ["Rh", 3.243, 16.295, 16.998], ["Rh", 3.243, 8.316, 17.01], ["Rh", 3.228, 5.621, 17.019], ["Rh", 1.021, 20.349, 17.639], ["Rh", 1.052, 1.589, 17.689], ["Rh", 1.024, 12.336, 17.697], ["Rh", 1.035, 17.679, 17.733], ["Rh", 1.041, 9.669, 17.74], ["Rh", 1.042, 4.309, 17.758], ["Rh", 1.04, 6.965, 17.77], ["Rh", 1.051, 14.955, 17.782], ["Rh", 5.421, 0.259, 18.427], ["Rh", 5.433, 2.933, 18.477], ["Rh", 5.416, 19.025, 18.484], ["Rh", 5.42, 11.001, 18.499], ["Rh", 5.426, 16.324, 18.533], ["Rh", 5.412, 13.638, 18.536], ["Rh", 5.437, 8.316, 18.541], ["Rh", 5.432, 5.625, 18.563], ["Rh", 3.222, 20.357, 19.216], ["Rh", 3.234, 1.595, 19.231], ["Rh", 3.228, 17.678, 19.267], ["Rh", 3.224, 12.331, 19.28], ["Rh", 3.237, 9.659, 19.283], ["Rh", 3.225, 14.979, 19.294], ["Rh", 3.237, 4.268, 19.294], ["Rh", 3.243, 6.968, 19.32], ["Rh", 1.03, 0.267, 20.009], ["Rh", 1.032, 19.023, 20.021], ["Rh", 1.036, 2.937, 20.032], ["Rh", 1.035, 10.991, 20.043], ["Rh", 1.041, 16.33, 20.068], ["Rh", 1.047, 8.314, 20.076], ["Rh", 1.046, 5.628, 20.091], ["Rh", 1.033, 13.643, 20.094], ["Rh", 5.415, 1.601, 20.797], ["Rh", 5.418, 20.356, 20.803], ["Rh", 5.424, 17.676, 20.818], ["Rh", 5.426, 9.658, 20.837], ["Rh", 5.429, 4.272, 20.838], ["Rh", 5.426, 14.988, 20.853], ["Rh", 5.437, 6.972, 20.863], ["Rh", 5.423, 12.317, 20.867], ["Rh", 3.223, 19.015, 21.568], ["Rh", 3.22, 0.269, 21.58], ["Rh", 3.225, 2.935, 21.597], ["Rh", 3.231, 16.334, 21.607], ["Rh", 3.226, 10.994, 21.612], ["Rh", 3.236, 8.316, 21.62], ["Rh", 3.237, 5.624, 21.622], ["Rh", 3.229, 13.655, 21.635], ["Rh", 1.027, 1.603, 22.362], ["Rh", 1.028, 17.679, 22.366], ["Rh", 1.029, 20.351, 22.368], ["Rh", 1.036, 4.28, 22.386], ["Rh", 1.036, 9.652, 22.39], ["Rh", 1.038, 14.996, 22.403], ["Rh", 1.043, 6.973, 22.404], ["Rh", 1.034, 12.316, 22.414], ["Rh", 5.414, 19.017, 23.14], ["Rh", 5.415, 0.27, 23.143], ["Rh", 5.418, 2.941, 23.15], ["Rh", 5.42, 16.338, 23.156], ["Rh", 5.427, 5.628, 23.172], ["Rh", 5.427, 8.312, 23.175], ["Rh", 5.424, 10.981, 23.184], ["Rh", 5.425, 13.657, 23.187], ["Rh", 3.221, 17.677, 23.914], ["Rh", 3.22, 20.351, 23.919], ["Rh", 3.22, 1.605, 23.925], ["Rh", 3.225, 4.285, 23.933], ["Rh", 3.228, 14.997, 23.949], ["Rh", 3.231, 9.649, 23.948], ["Rh", 3.233, 6.973, 23.953], ["Rh", 3.23, 12.318, 23.96]], "upper_crystal": {"fills_the_heights_above_A": 24.328, "vectors_A": [[0.0, 2.6769, 0.0], [-6.5829, 0.0, 0.0], [-2.1953, -1.3384, 0.7769]], "atoms_A": [["Rh", 3.227, 12.32, 23.94]]}}, "notes_on_the_results": {"doubts": ["In r²SCAN another form, within 0.01 J/m² of this one, resists 5% more."]}, "run_times": ["r²SCAN relaxation of the bulk, in our DFT code (1 atoms): 8 s on 16 vCPUs (AMD EPYC).", "r²SCAN relaxation of the two strained crystals, in our DFT code (1 atoms): 22 s on one H100.", "search for the boundary's low forms, on the learned potentials NEP89, PET-MAD-XS and PET-MAD, 3 runs: 5,323 to 5,365 s each on 32 vCPUs (AMD EPYC, Intel Xeon).", "r²SCAN relaxation of a form of the boundary, in our DFT code, 5 runs (493 to 495 atoms): 40 to 63 s each on one H100.", "r²SCAN single points of the grains' perfect crystals, in our DFT code, 2 runs (1 atoms): 10 to 30 s each on 16 vCPUs (AMD EPYC, Intel Xeon 6975P-C).", "r²SCAN single point of the bicrystal, in our DFT code, 2 runs (493 to 495 atoms): 235 to 237 s each on one H100.", "PBEsol relaxation of the bulk, in our DFT code (1 atoms): 6 s on 16 vCPUs (AMD EPYC).", "PBEsol single point of the bicrystal, in our DFT code (493 atoms): 107 s on one H100.", "PBEsol single points of the grains' perfect crystals, in our DFT code (1 atoms): 58 s on 16 vCPUs (Intel Xeon).", "RPBE relaxation of the bulk, in our DFT code (1 atoms): 6 s on 16 vCPUs (AMD EPYC).", "RPBE single point of the bicrystal, in our DFT code (493 atoms): 115 s on one H100.", "RPBE single points of the grains' perfect crystals, in our DFT code (1 atoms): 26 s on 16 vCPUs (AMD EPYC).", "r²SCAN transmission in our DFT code, 2 runs (553 to 554 atoms): 1,368 to 1,384 s each on one H100.", "PBEsol transmission in our DFT code (553 atoms): 668 s on one H100.", "transmission in our DFT code, with no result as it ran out of memory: 187 s on one H100.", "LAK transmission in our DFT code, in which at least one calculation stopped for want of memory: 654 s on 32 vCPUs (AMD EPYC).", "LAK transmission in our DFT code (553 atoms): 2,585 s on one H100."]}